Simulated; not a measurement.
{"formula": "Nb2PdTe6", "space_group": "C2/m", "property": "plasma frequency and Fermi velocity", "method": {"name": "r²SCAN+rVV10", "program": "The DFT code and BoltzTraP2 26.3.1", "known_error": "In our tests on 28 metals, its plasma frequencies missed the measured ones by 13% in the median and were mostly too high, most of all in the magnets Fe and FeSn, at 1.7 and 2.6 times the measured."}, "notes": ["BoltzTraP2 interpolated the bands from 663 irreducible k-points. The sums over the Fermi surface are at 300 K, without spin–orbit coupling. The plasma frequency is Drude's, unscreened. All electrons are taken to have one mean free path λ, which isn't calculated. Correlations that make electrons heavier are left out."], "values": {"plasma_frequency_eV": 1.93, "rms_fermi_velocity_1e5_m_per_s": 4.0, "resistivity_times_mean_free_path_1e-16_ohm_m2": 56.7, "lowest_plasma_frequency_eV": 0.7, "highest_plasma_frequency_eV": 2.88, "resistivity_times_mean_free_path_along_best_axis_1e-16_ohm_m2": 27.3, "resistivity_times_mean_free_path_along_worst_axis_1e-16_ohm_m2": 290}, "structure": {"cell": {"a": 13.754, "b": 3.573, "c": 11.262, "beta": 117.33}, "sites": [["Pd", "2a", 0, 0, 0], ["Nb", "4i", 0.3281, 0, 0.7161], ["Te", "4i", -0.0011, 0, 0.2337], ["Te", "4i", 0.2147, 0, 0.1217], ["Te", "4i", 0.3373, 0, 0.4595]], "relaxed_in": "r²SCAN+rVV10", "starting_structure": "a calculated one, made by putting other elements into a structure from the Materials Project or the Crystallography Open Database and relaxing it with the learned potential PET-OMat"}, "ground_state": {"method": "r²SCAN+rVV10", "program": "dft", "energy_above_hull_meV_per_atom": 9, "magnetic_order": "none"}, "notes_on_the_results": {"notes": ["The plasma frequency is 2.88 eV along b, 1.53 at 17° from the normal to the ab plane and 0.70 at 17° from a, with a root mean square of 1.93. On their own k-mesh, these sums have 0.24 states per eV and atom at the Fermi level.", "The resistivity times λ is 27.3 × 10⁻¹⁶ Ω m² along b, 77.4 at 17° from the normal to the ab plane and 290 at 17° from a, with a harmonic mean of 56.7."]}, "run_times": {"this_property": ["r²SCAN+rVV10 single point with band energies, 2 runs (9 atoms, 225 k-points): 12 s (bands at 96 k-points) and 14 s (bands at 239 k-points) on 16 vCPUs (AMD EPYC).", "r²SCAN+rVV10 single point with band energies, 3 runs (9 atoms, 225 k-points): from 37 s (bands at 320 k-points) to 64 s (bands at 663 k-points) on 4 vCPUs (Intel Xeon 6975P-C), summing to 2.6 min.", "BoltzTraP2, band interpolation and Boltzmann transport, 3 runs (9 atoms, 4 bands): from 2 s (239 irreducible k-points) to 3 s (663 irreducible k-points) on 4 vCPUs (Intel Xeon), summing to 8 s.", "Together these used 18 vCPU-minutes."]}}